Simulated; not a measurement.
{"formula": "FeTaMoO6", "space_group": "P4_2nm", "property": "effective masses", "method": {"name": "r²SCAN+U without spin–orbit coupling or phonons, as the bare bands' conductivity masses, averaged over each edge's carriers at 300 K", "program": "The DFT code and BoltzTraP2 26.3.1"}, "notes": ["A carrier's mass is the harmonic mean over directions.", "The distance to the next band is the least at one k-point, among the states within 0.1 eV of the edge.", "Spin–orbit coupling on its heavy atoms can change the masses markedly.", "The moments are held in their order, which a real crystal may have lost at 300 K. Another order, even of nearly the same energy, can halve or double a heavy mass.", "Values are capped at 50 mₑ. A heavier mass is only rough, and the interpolation's noise can make it far too light.", "These masses can depend strongly on the U, and with the same U two codes differed by a quarter in one of our tests. Real carriers in such a crystal may hop as small polarons, which are left out.", "The remaining notes are on the crystal's structure and ground state.", "The gap in r²SCAN+U may be too narrow, but a U on Mo or W can also open a gap in a crystal that is really a metal.", "r²SCAN+U can choose the wrong magnetic order, or give one to a crystal that really has none."], "caution": "Some of these results are doubtful; see the notes after them.", "values": {"electron_mass_mₑ": 2.9, "electron_masses_by_direction_mₑ": {"in the ab plane": 2.0, "along c": 32}, "electron_density_of_states_mass_mₑ": 6.1, "effective_density_of_conduction_states_at_300_K_per_cm3": 3.8e+20, "distance_to_the_next_conduction_band_of_its_spin_eV": 0.0, "hole_mass_mₑ": 9.8, "hole_masses_by_direction_mₑ": {"in the ab plane": 6.5, "along c": "over 50"}, "hole_density_of_states_mass_mₑ": 21, "effective_density_of_valence_states_at_300_K_per_cm3": 2.3e+21, "distance_to_the_next_valence_band_of_its_spin_eV": 0.0}, "structure": {"cell": {"a": 4.676, "c": 9.383}, "sites": [["Fe", "2a", 0, 0, 0], ["Ta", "2a", 0, 0, 0.3367], ["Mo", "2a", 0, 0, 0.6649], ["O", "4c", 0.1923, 0.1923, 0.4973], ["O", "4c", 0.2058, 0.2058, 0.8214], ["O", "4c", 0.2139, 0.2139, 0.1789]], "relaxed_in": "r²SCAN+U (U = 2.5 eV on Fe and 2.7 eV on Mo)", "starting_structure": "a calculated one from the Alexandria database"}, "ground_state": {"method": "r²SCAN+U", "program": "dft", "energy_above_hull_meV_per_atom": 51, "magnetic_order": "antiferromagnetic"}, "notes_on_the_results": {"notes": ["Holes: 6.54 mₑ in the ab plane and over 2100 along c, with a harmonic mean of 9.80. Their density-of-states mass, with all bands and valleys, is 20.6 mₑ. Two bands of one spin meet at the edge, to within 5 meV.", "The magnetic cell is twice as large as the crystal's primitive cell. That folds the bands, so the next band can be the same one, brought from another wavevector."], "on_the_method": {"known_error": "We have no test on magnets or on bands as narrow as its holes', whose masses depend strongly on the functional and the U, and whose real carriers often hop as small polarons."}}, "run_times": {"this_property": ["r²SCAN+U single point with band energies, 7 runs (36 atoms, 100 k-points, spin-polarised): from 33 s (bands at 2 k-points) to 5.5 min (bands at 320 k-points) on 16 vCPUs (AMD EPYC), summing to 17 min.", "BoltzTraP2, band interpolation and Boltzmann transport (36 atoms, 12 bands, 264 irreducible k-points): 10 s on 4 vCPUs (AMD EPYC).", "Together these used 4.6 vCPU-hours."]}}